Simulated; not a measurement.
{"formula": "Ba3Lu4O9", "space_group": "R32", "property": "surface energy and band edges", "of": {"face": "(1 0 -1 1)", "termination": "2 O, with Ba at 0.18 Å beneath it as cut"}, "method": {"name": "r²SCAN on a slab, with HSE06 for the band edges that are marked so", "program": "dft", "known_error": "In our tests on ten faces, ionisation energies were on average 0.4 eV off in HSE06 and 0.8 in r²SCAN, and up to 1.1 and 1.7 too low (MgO), and seven faces' affinities 0.3 and 0.4 eV off on average, and up to 0.9 and 1.2; the surface energy is untested."}, "notes": ["The band edges are the crystal's own, and leave out the face's states in the gap.", "The cut breaks 15.7 Ba–O (2.75 to 3.33 Å) and 11.8 Lu–O (2.17 to 2.36 Å) bonds per nm², for the two new faces together.", "The slab is bare and stoichiometric. A learned potential (PET-OMat) chose its cut and starting positions, from which r²SCAN relaxed it, with its middle held. A reconstruction may have been missed.", "The remaining notes are on the crystal's structure and ground state.", "The gap in r²SCAN is typically 20 to 30% too narrow, by our tests."], "values": {"surface_energy_J_per_m2": 1.38, "ionisation_energy_eV": 4.66, "electron_affinity_eV": 1.07, "ionisation_energy_hse06_eV": 5.58, "electron_affinity_hse06_eV": 0.88, "gap_at_face_eV": 3.08, "empty_surface_states_below_conduction_bottom_eV": 0.52, "tensile_surface_stress_averaged_over_directions_N_per_m": 0.9, "outer_atoms_move_out_from_slab_middle_A": {"O": {"least": -0.31, "greatest": 0.14}}}, "structure": {"cell": {"a": 5.999, "c": 24.889}, "sites": [["Ba", "3a", 0, 0, 0], ["Ba", "6c", 0, 0, 0.4183], ["Lu", "6c", 0, 0, 0.157], ["Lu", "6c", 0, 0, 0.2819], ["O", "9d", 0.5498, 0, 0], ["O", "18f", 0.0121, 0.4611, 0.4436]], "relaxed_in": "r²SCAN", "starting_structure": "a calculated one from the Open Quantum Materials Database", "slab": {"atoms": 48, "thickness_A": 15.3, "surface_cell": {"a": 6.0, "b": 8.99, "gamma": 109.5}}}, "ground_state": {"method": "r²SCAN", "program": "dft", "energy_above_hull_meV_per_atom": 8, "magnetic_order": "none"}, "notes_on_the_results": {"notes": ["The remaining notes are on the crystal's structure and ground state.", "The crystal lies 8 meV per atom above another structure of this formula, one from the Materials Project in space group R3."]}, "run_times": {"this_property": ["The learned potential PET-OMat, first guess at the structure, which DFT may not use (16 atoms): 10 s on 4 vCPUs (AMD EPYC).", "The learned potential PET-OMat, screening and relaxations of candidate slabs, 3 runs (at most 128 atoms): from 66 s (1 face) to 11 min (14 faces) on 16 vCPUs (AMD EPYC), summing to 14 min.", "r²SCAN single point, 8 runs (cell with vacuum): from 18 s (48 atoms, 16 k-points) to 2.3 min (96 atoms, 8 k-points) on 16 vCPUs, summing to 7.2 min.", "r²SCAN single point, 7 runs: from 17 s (16 atoms, 48 k-points) to 47 s (32 atoms, 48 k-points) on 4 vCPUs (AMD EPYC), summing to 3.8 min.", "r²SCAN relaxation in a fixed cell, 7 runs (cell with vacuum): from 13 s (32 atoms, 9 k-points, 6 steps) to 1.9 min (96 atoms, 3 k-points, 7 steps) on 16 vCPUs, summing to 6.1 min.", "r²SCAN single point with band energies, 3 runs (cell with vacuum): from 30 s (48 atoms, 16 k-points, bands at 12 k-points) to 3.0 min (80 atoms, 12 k-points, bands at 29 k-points) on 16 vCPUs (AMD EPYC), summing to 5.0 min.", "r²SCAN single point with band energies, 2 runs (16 atoms, bands at 1 k-point): 9 s (25 k-points) and 9 s (36 k-points) on 4 vCPUs (AMD EPYC).", "HSE06 single point with band energies (16 atoms, 25 k-points, bands at 4 k-points): 35 s on 16 vCPUs (AMD EPYC).", "HSE06 single point, 3 runs (cell with vacuum): from 4.2 min (32 atoms, 9 k-points) to 31 min (48 atoms, 6 k-points) on 16 vCPUs (AMD EPYC), summing to 51 min.", "Together these used 23 vCPU-hours.", "These runs were for 4 cuts of its faces together."]}}